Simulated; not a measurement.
{"formula": "SrYMg4", "space_group": "F-43m", "property": "plasma frequency and Fermi velocity", "method": {"name": "r²SCAN", "program": "The DFT code and BoltzTraP2 26.3.1", "known_error": "In our tests on 28 metals, its plasma frequencies missed the measured ones by 13% in the median and were mostly too high, most of all in the magnets Fe and FeSn, at 1.7 and 2.6 times the measured."}, "notes": ["BoltzTraP2 interpolated the bands from 286 irreducible k-points. The sums over the Fermi surface are at 300 K, without spin–orbit coupling. The plasma frequency is Drude's, unscreened. All electrons are taken to have one mean free path λ, which isn't calculated. Correlations that make electrons heavier are left out."], "structure": {"cell": {"a": 8.796}, "sites": [["Sr", "4a", 0, 0, 0], ["Y", "4c", 0.25, 0.25, 0.25], ["Mg", "16e", 0.6239, 0.6239, 0.6239]], "relaxed_in": "r²SCAN", "starting_structure": "a calculated one from the Alexandria database"}, "values": {"plasma_frequency_eV": 3.49, "rms_fermi_velocity_1e5_m_per_s": 4.63, "resistivity_times_mean_free_path_1e-16_ohm_m2": 19.2}, "ground_state": {"method": "r²SCAN", "program": "dft", "energy_above_hull_meV_per_atom": 31, "magnetic_order": "none"}, "notes_on_the_results": {"notes": ["On their own k-mesh, these sums have 0.62 states per eV and atom at the Fermi level."]}, "run_times": {"this_property": ["r²SCAN single point with band energies, 3 runs (6 atoms, 7×7×7 k-mesh): from 10 s (bands at 22 k-points) to 15 s (bands at 120 k-points) on 4 vCPUs (AMD EPYC), summing to 39 s.", "r²SCAN single point with band energies, 4 runs (6 atoms, 7×7×7 k-mesh): from 10 s to 12 s (both of those: bands at 320 k-points) on 16 vCPUs (AMD EPYC), summing to 43 s.", "BoltzTraP2, band interpolation and Boltzmann transport, 4 runs (6 atoms): from 6 s (5 bands, 22 irreducible k-points) to 7 s (6 bands, 286 irreducible k-points) on 4 vCPUs (Intel Xeon), summing to 25 s.", "Together these used 16 vCPU-minutes."]}}